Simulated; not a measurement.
{"formula": "CaTa4O11", "space_group": "P6_322", "property": "electronic permittivity and Born charges", "method": {"name": "HSE06 perturbation theory, with the ions held, on the structure from r²SCAN", "program": "dft", "known_error": "In our tests of HSE06 on 19 crystals without moments, the electronic permittivity was typically 2% from the measured one, and at worst 35% too low."}, "notes": ["The indices and the reflectance, at normal incidence, hold well below the gap and above the vibrations, and the polarisability is by Clausius and Mossotti's relation. A single permittivity is a mean over directions, and the single index and the reflectance follow from the mean electronic permittivity. The principal indices are listed lowest first, and the birefringence is their spread.", "Tensors have x along a and y in the plane of a and b, and a Born tensor is that of the atom at its site's listed position, with a row for each direction of the field. An element's sites are numbered in the structure's order.", "The structure's stability wasn't tested in HSE06.", "The values leave out spin–orbit coupling.", "The remaining notes are on the crystal's structure and ground state.", "In a wide-gap oxide of Ti, V, Nb, Ta, Mo or W, the gap in r²SCAN is typically 0 to 15% below the measured edge of absorption, by our tests.", "With spin–orbit coupling a gap in r²SCAN is usually too narrow, so it needn't be nearer the real one than the gap without."], "values": {"electronic_permittivity": 4.37, "refractive_index": 2.09, "principal_refractive_indices": [2.073, 2.073, 2.127], "birefringence": 0.054, "reflectance_below_the_gap": 0.125, "electronic_polarisability_Å3_per_formula_unit": 26.0, "electronic_permittivity_tensor": [[4.3, 0, 0], [0, 4.3, 0], [0, 0, 4.53]], "born_charges_e": [{"site": "Ca", "mean": 2.51, "tensor": [[2.38, 0, 0], [0, 2.38, 0], [0, 0, 2.78]]}, {"site": "Ta1", "mean": 7.39, "tensor": [[6.19, 0, 0], [0, 6.19, 0], [0, 0, 9.79]]}, {"site": "Ta2", "mean": 6.99, "tensor": [[6.69, 0, 0], [0, 7.54, 1.46], [0, 0.53, 6.74]]}, {"site": "O1", "mean": -2.7, "tensor": [[-3.31, -0.11, 0], [0.11, -3.31, 0], [0, 0, -1.47]]}, {"site": "O2", "mean": -2.84, "tensor": [[-2.17, 0, 0], [0, -5.37, 0.08], [0, -0.08, -0.98]]}, {"site": "O3", "mean": -2.83, "tensor": [[-2.01, -0.82, -0.8], [-0.82, -1.99, -1.45], [-0.74, -1.49, -4.49]]}]}, "structure": {"cell": {"a": 6.221, "c": 12.287}, "sites": [["Ca", "2c", "1/3", "2/3", 0.25], ["Ta", "2d", "1/3", "2/3", 0.75], ["Ta", "6g", 0.6415, 0, 0], ["O", "4f", "1/3", "2/3", 0.034], ["O", "6g", 0.2457, 0, 0], ["O", "12i", 0.0545, 0.4343, 0.6557]], "relaxed_in": "r²SCAN", "starting_structure": "a measured one from the Crystallography Open Database"}, "ground_state": {"method": "r²SCAN", "program": "dft", "energy_above_hull_meV_per_atom": 0, "magnetic_order": "none"}, "run_times": {"this_property": ["HSE06 single point (32 atoms, 18 k-points): 74 s on 16 vCPUs (Intel Xeon).", "HSE06 DFPT permittivity and Born charges with their ground state (32 atoms, 18 k-points): 11 min on 16 vCPUs (Intel Xeon).", "Together these used 3.4 vCPU-hours."]}}